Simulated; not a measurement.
{"material": "amorphous Zr₀.₉La₀.₁O₁.₆₇N₀.₁₉ on GaN", "family": "amorphous insulators on GaN and silicon carbide", "design": {"channel": "GaN", "host": "Zr", "guest": "La", "share": 0.1, "nitrogen": 0.1}, "what": "one periodic stack of amorphous Zr₀.₉La₀.₁O₁.₆₇N₀.₁₉ and GaN(0001), with two interfaces", "formula": "Ga120La4Zr33H18N128O69", "method": "Quenched from the melt with the learned potential PET-MAD, and partly relaxed in r²SCAN with the channel's inner planes held. The barriers use this stack's line-up, HSE06 edges for the channel, and dielectric-dependent PBE0 edges for the vibrating glass. The channel is two mirrored halves, whose backs are capped with hydrogen and face each other across a gap.", "check_against_measurements": {"summary": "Barriers for holes were compared with 18 photoemission values from three groups, mostly of simple oxides on GaN. A change of insulator within one group's values was 0.63 eV off, against 1.03 eV for predicting no change, but among the metal oxides alone it was hardly better than predicting no change. Barriers for electrons failed the same check (1.6 eV off, no better than no change), and oxynitrides, the interface's own dipole and the other properties are unchecked.", "properties": {"barrier for holes": {"bar": "missed, with an error in a change of 0.63 eV, where 0.5 was allowed and predicting no change gives 1.03", "least_change_taken_as_resolved": "0.65 eV"}}, "failed": {"barrier for electrons": "an error in a change of 1.63 eV, against a bar of 0.50 and 1.60 for predicting no change"}}, "known_limit": "Against 12 measured cases on GaN and SiC, ten of this method's conduction edges were within about 0.8 eV, as often high as low. MgO's was about 3 eV too low, and that of an oxide of Al and Ti 1.5 eV too high. So a change in the barrier for electrons between insulators was no better than predicting none.", "caveats": ["By our own rule, a cell is partly crystallised if its cations' strongest Bragg peak is over half a perfect crystal's. Glassy ones have 0.15 to 0.4 of it, and some lie between.", "The hybrid's gaps of these glasses can miss those of real films by about 2 eV either way. Silica's is 9.9 eV against a measured 8.9 (Afanas'ev and Stesmans, 2000), and MgO's barriers on GaN are 2.3 eV for holes and 0.1 for electrons, against a measured 1.2 and 2.8 (Supardan and colleagues, 2019)."], "against_photoemission": "This very pair wasn't compared. In the check's ZrO₂ on GaN, the insulator's conduction edge over the channel's valence edge is 0.32 eV below one group's measured value, and the barrier for holes is 0.75 eV above one group's measured value. Nitrogen moves the valence edge, and this design may miss by another amount.", "quench_ps": 13.8, "partly_crystallised": false, "strongest_bragg_peak_of_the_cations": 0.288, "barriers_ev": {"electrons": 1.423, "holes": 0.326}, "r2scan_gap_at_one_k_point_ev": 1.978, "largest_force_left_ev_angstrom": 0.042, "structure_from_learned_potential": {"lattice_angstrom": [[9.567, 5.524, 0.0], [-9.567, 5.524, 0.0], [0.0, 0.0, 45.034]], "sites_fractional": [["Ga", 0.0012, 0.497, 0.6238], ["Ga", 0.1651, 0.8265, 0.6247], ["Ga", 0.0018, 0.9965, 0.6205], ["Ga", 0.1683, 0.3323, 0.6211], ["Ga", 0.3348, 0.6679, 0.623], ["Ga", 0.3386, 0.1661, 0.6229], ["Ga", 0.5, 0.4981, 0.6222], ["Ga", 0.666, 0.8238, 0.6229], ["Ga", 0.5002, 0.9968, 0.6255], ["Ga", 0.6669, 0.3291, 0.6229], ["Ga", 0.831, 0.6597, 0.6215], ["Ga", 0.8307, 0.1644, 0.62], ["N", 0.1661, 0.6629, 0.609], ["N", 0.3316, 0.9949, 0.6103], ["N", 0.1703, 0.165, 0.6086], ["N", 0.3342, 0.5007, 0.6085], ["N", 0.5028, 0.8332, 0.6096], ["N", 0.5011, 0.3325, 0.6087], ["N", 0.6663, 0.6601, 0.6073], ["N", 0.8333, 0.9962, 0.6084], ["N", 0.6621, 0.1605, 0.6082], ["N", 0.8344, 0.494, 0.6086], ["N", 0.0004, 0.8283, 0.6092], ["N", 0.001, 0.3315, 0.6086], ["Ga", 0.1665, 0.6662, 0.5656], ["Ga", 0.3332, 0.9989, 0.5662], ["Ga", 0.1678, 0.1667, 0.565], ["Ga", 0.334, 0.5009, 0.5652], ["Ga", 0.5006, 0.834, 0.5659], ["Ga", 0.5003, 0.3335, 0.5653], ["Ga", 0.6665, 0.6659, 0.5647], ["Ga", 0.8328, 0.999, 0.565], ["Ga", 0.665, 0.1654, 0.5651], ["Ga", 0.8334, 0.4987, 0.5654], ["Ga", 0.0005, 0.8322, 0.5654], ["Ga", 0.0003, 0.3339, 0.565], ["N", 0.0, 0.5, 0.5511], ["N", 0.1667, 0.8333, 0.5511], ["N", 0.0, 0.0, 0.5511], ["N", 0.1667, 0.3333, 0.5511], ["N", 0.3333, 0.6667, 0.5511], ["N", 0.3333, 0.1667, 0.5511], ["N", 0.5, 0.5, 0.5511], ["N", 0.6667, 0.8333, 0.5511], ["N", 0.5, 0.0, 0.5511], ["N", 0.6667, 0.3333, 0.5511], ["N", 0.8333, 0.6667, 0.5511], ["N", 0.8333, 0.1667, 0.5511], ["Ga", 0.0, 0.5, 0.5077], ["Ga", 0.1667, 0.8333, 0.5077], ["Ga", 0.0, 0.0, 0.5077], ["Ga", 0.1667, 0.3333, 0.5077], ["Ga", 0.3333, 0.6667, 0.5077], ["Ga", 0.3333, 0.1667, 0.5077], ["Ga", 0.5, 0.5, 0.5077], ["Ga", 0.6667, 0.8333, 0.5077], ["Ga", 0.5, 0.0, 0.5077], ["Ga", 0.6667, 0.3333, 0.5077], ["Ga", 0.8333, 0.6667, 0.5077], ["Ga", 0.8333, 0.1667, 0.5077], ["N", 0.1667, 0.6667, 0.4935], ["N", 0.3333, 1.0, 0.4935], ["N", 0.1667, 0.1667, 0.4935], ["N", 0.3333, 0.5, 0.4935], ["N", 0.5, 0.8333, 0.4935], ["N", 0.5, 0.3333, 0.4935], ["N", 0.6667, 0.6667, 0.4935], ["N", 0.8333, 1.0, 0.4935], ["N", 0.6667, 0.1667, 0.4935], ["N", 0.8333, 0.5, 0.4935], ["N", 0.0, 0.8333, 0.4935], ["N", 1.0, 0.3333, 0.4935], ["Ga", 0.1667, 0.6667, 0.45], ["Ga", 0.3333, 1.0, 0.45], ["Ga", 0.1667, 0.1667, 0.45], ["Ga", 0.3333, 0.5, 0.45], ["Ga", 0.5, 0.8333, 0.45], ["Ga", 0.5, 0.3333, 0.45], ["Ga", 0.6667, 0.6667, 0.45], ["Ga", 0.8333, 1.0, 0.45], ["Ga", 0.6667, 0.1667, 0.45], ["Ga", 0.8333, 0.5, 0.45], ["Ga", 0.0, 0.8333, 0.45], ["Ga", 1.0, 0.3333, 0.45], ["N", 0.0, 0.5, 0.4358], ["N", 0.1667, 0.8333, 0.4358], ["N", 0.0, 0.0, 0.4358], ["N", 0.1667, 0.3333, 0.4358], ["N", 0.3333, 0.6667, 0.4358], ["N", 0.3333, 0.1667, 0.4358], ["N", 0.5, 0.5, 0.4358], ["N", 0.6667, 0.8333, 0.4358], ["N", 0.5, 0.0, 0.4358], ["N", 0.6667, 0.3333, 0.4358], ["N", 0.8333, 0.6667, 0.4358], ["N", 0.8333, 0.1667, 0.4358], ["Ga", 0.0, 0.5, 0.3923], ["Ga", 0.1667, 0.8333, 0.3923], ["Ga", 0.0, 0.0, 0.3923], ["Ga", 0.1667, 0.3333, 0.3923], ["Ga", 0.3333, 0.6667, 0.3923], ["Ga", 0.3333, 0.1667, 0.3923], ["Ga", 0.5, 0.5, 0.3923], ["Ga", 0.6667, 0.8333, 0.3923], ["Ga", 0.5, 0.0, 0.3923], ["Ga", 0.6667, 0.3333, 0.3923], ["Ga", 0.8333, 0.6667, 0.3923], ["Ga", 0.8333, 0.1667, 0.3923], ["N", 0.1667, 0.6667, 0.3781], ["N", 0.3333, 1.0, 0.3781], ["N", 0.1667, 0.1667, 0.3781], ["N", 0.3333, 0.5, 0.3781], ["N", 0.5, 0.8333, 0.3781], ["N", 0.5, 0.3333, 0.3781], ["N", 0.6667, 0.6667, 0.3781], ["N", 0.8333, 1.0, 0.3781], ["N", 0.6667, 0.1667, 0.3781], ["N", 0.8333, 0.5, 0.3781], ["N", 0.0, 0.8333, 0.3781], ["N", 1.0, 0.3333, 0.3781], ["H", 0.3333, 1.0, 0.3555], ["H", 0.1667, 0.1667, 0.3555], ["H", 0.3333, 0.5, 0.3555], ["H", 0.5, 0.8333, 0.3555], ["H", 0.6667, 0.6667, 0.3555], ["H", 0.6667, 0.1667, 0.3555], ["H", 0.8333, 0.5, 0.3555], ["H", 0.0, 0.8333, 0.3555], ["H", 1.0, 0.3333, 0.3555], ["Ga", 0.9982, 0.5001, 0.0074], ["Ga", 0.1661, 0.8364, 0.0003], ["Ga", 0.9961, 0.9968, 0.999], ["Ga", 0.1661, 0.3306, 0.0076], ["Ga", 0.336, 0.6661, 0.9999], ["Ga", 0.3323, 0.1646, 0.0004], ["Ga", 0.4965, 0.4942, 0.9978], ["Ga", 0.6613, 0.8265, 0.9994], ["Ga", 0.4977, 0.9975, 0.9993], ["Ga", 0.6604, 0.332, 0.996], ["Ga", 0.8389, 0.6691, 1.0], ["Ga", 0.8303, 0.169, 0.9985], ["N", 0.1675, 0.6668, 0.0138], ["N", 0.3328, 0.9995, 0.0148], ["N", 0.1638, 0.1635, 0.0148], ["N", 0.3334, 0.4989, 0.0142], ["N", 0.499, 0.8311, 0.0148], ["N", 0.4992, 0.3332, 0.0139], ["N", 0.6656, 0.6606, 0.0128], ["N", 0.8277, 0.9984, 0.0131], ["N", 0.6631, 0.1688, 0.0126], ["N", 0.8286, 0.4947, 0.0139], ["N", 0.0007, 0.8338, 0.0154], ["N", 0.0, 0.3335, 0.0152], ["Ga", 0.1687, 0.6689, 0.0583], ["Ga", 0.3339, 0.0002, 0.0577], ["Ga", 0.1664, 0.1639, 0.0585], ["Ga", 0.3357, 0.5017, 0.0583], ["Ga", 0.501, 0.8342, 0.0577], ["Ga", 0.5006, 0.3337, 0.0571], ["Ga", 0.6665, 0.666, 0.0569], ["Ga", 0.8324, 0.9994, 0.0568], ["Ga", 0.6657, 0.1674, 0.0565], ["Ga", 0.8299, 0.4988, 0.058], ["Ga", 0.0002, 0.8335, 0.0579], ["Ga", 0.9984, 0.3316, 0.0595], ["N", 0.0, 0.5, 0.0719], ["N", 0.1667, 0.8333, 0.0719], ["N", 0.0, 0.0, 0.0719], ["N", 0.1667, 0.3333, 0.0719], ["N", 0.3333, 0.6667, 0.0719], ["N", 0.3333, 0.1667, 0.0719], ["N", 0.5, 0.5, 0.0719], ["N", 0.6667, 0.8333, 0.0719], ["N", 0.5, 0.0, 0.0719], ["N", 0.6667, 0.3333, 0.0719], ["N", 0.8333, 0.6667, 0.0719], ["N", 0.8333, 0.1667, 0.0719], ["Ga", 0.0, 0.5, 0.1153], ["Ga", 0.1667, 0.8333, 0.1153], ["Ga", 0.0, 0.0, 0.1153], ["Ga", 0.1667, 0.3333, 0.1153], ["Ga", 0.3333, 0.6667, 0.1153], ["Ga", 0.3333, 0.1667, 0.1153], ["Ga", 0.5, 0.5, 0.1153], ["Ga", 0.6667, 0.8333, 0.1153], ["Ga", 0.5, 0.0, 0.1153], ["Ga", 0.6667, 0.3333, 0.1153], ["Ga", 0.8333, 0.6667, 0.1153], ["Ga", 0.8333, 0.1667, 0.1153], ["N", 0.1667, 0.6667, 0.1296], ["N", 0.3333, 1.0, 0.1296], ["N", 0.1667, 0.1667, 0.1296], ["N", 0.3333, 0.5, 0.1296], ["N", 0.5, 0.8333, 0.1296], ["N", 0.5, 0.3333, 0.1296], ["N", 0.6667, 0.6667, 0.1296], ["N", 0.8333, 1.0, 0.1296], ["N", 0.6667, 0.1667, 0.1296], ["N", 0.8333, 0.5, 0.1296], ["N", 0.0, 0.8333, 0.1296], ["N", 1.0, 0.3333, 0.1296], ["Ga", 0.1667, 0.6667, 0.173], ["Ga", 0.3333, 1.0, 0.173], ["Ga", 0.1667, 0.1667, 0.173], ["Ga", 0.3333, 0.5, 0.173], ["Ga", 0.5, 0.8333, 0.173], ["Ga", 0.5, 0.3333, 0.173], ["Ga", 0.6667, 0.6667, 0.173], ["Ga", 0.8333, 1.0, 0.173], ["Ga", 0.6667, 0.1667, 0.173], ["Ga", 0.8333, 0.5, 0.173], ["Ga", 0.0, 0.8333, 0.173], ["Ga", 1.0, 0.3333, 0.173], ["N", 0.0, 0.5, 0.1872], ["N", 0.1667, 0.8333, 0.1872], ["N", 0.0, 0.0, 0.1872], ["N", 0.1667, 0.3333, 0.1872], ["N", 0.3333, 0.6667, 0.1872], ["N", 0.3333, 0.1667, 0.1872], ["N", 0.5, 0.5, 0.1872], ["N", 0.6667, 0.8333, 0.1872], ["N", 0.5, 0.0, 0.1872], ["N", 0.6667, 0.3333, 0.1872], ["N", 0.8333, 0.6667, 0.1872], ["N", 0.8333, 0.1667, 0.1872], ["Ga", 0.0, 0.5, 0.2307], ["Ga", 0.1667, 0.8333, 0.2307], ["Ga", 0.0, 0.0, 0.2307], ["Ga", 0.1667, 0.3333, 0.2307], ["Ga", 0.3333, 0.6667, 0.2307], ["Ga", 0.3333, 0.1667, 0.2307], ["Ga", 0.5, 0.5, 0.2307], ["Ga", 0.6667, 0.8333, 0.2307], ["Ga", 0.5, 0.0, 0.2307], ["Ga", 0.6667, 0.3333, 0.2307], ["Ga", 0.8333, 0.6667, 0.2307], ["Ga", 0.8333, 0.1667, 0.2307], ["N", 0.1667, 0.6667, 0.2449], ["N", 0.3333, 1.0, 0.2449], ["N", 0.1667, 0.1667, 0.2449], ["N", 0.3333, 0.5, 0.2449], ["N", 0.5, 0.8333, 0.2449], ["N", 0.5, 0.3333, 0.2449], ["N", 0.6667, 0.6667, 0.2449], ["N", 0.8333, 1.0, 0.2449], ["N", 0.6667, 0.1667, 0.2449], ["N", 0.8333, 0.5, 0.2449], ["N", 0.0, 0.8333, 0.2449], ["N", 1.0, 0.3333, 0.2449], ["H", 0.3333, 1.0, 0.2675], ["H", 0.1667, 0.1667, 0.2675], ["H", 0.3333, 0.5, 0.2675], ["H", 0.5, 0.8333, 0.2675], ["H", 0.6667, 0.6667, 0.2675], ["H", 0.6667, 0.1667, 0.2675], ["H", 0.8333, 0.5, 0.2675], ["H", 0.0, 0.8333, 0.2675], ["H", 1.0, 0.3333, 0.2675], ["O", 0.2866, 0.6237, 0.7187], ["O", 0.8823, 0.4716, 0.7162], ["Zr", 0.8478, 0.5807, 0.8073], ["O", 0.9868, 0.9994, 0.8963], ["Zr", 0.4427, 0.3031, 0.9283], ["O", 0.7694, 0.9107, 0.7206], ["O", 0.3443, 0.6625, 0.9591], ["Zr", 0.2938, 0.3671, 0.8065], ["O", 0.0106, 0.0121, 0.6624], ["O", 0.0683, 0.9319, 0.7771], ["Zr", 0.6066, 0.9379, 0.8688], ["O", 0.0167, 0.9939, 0.8396], ["O", 0.319, 0.9922, 0.7903], ["O", 0.823, 0.633, 0.6624], ["Zr", 0.4708, 0.3989, 0.7441], ["O", 0.7115, 0.1897, 0.7141], ["O", 0.0475, 0.3928, 0.7332], ["O", 0.8634, 0.7333, 0.7174], ["O", 0.34, 0.1782, 0.9606], ["La", 0.5363, 0.1928, 0.8093], ["Zr", 0.8921, 0.8692, 0.7525], ["O", 0.3368, 0.5417, 0.8323], ["N", 0.9023, 0.4874, 0.8995], ["O", 0.2566, 0.0835, 0.9074], ["Zr", 0.0424, 0.6723, 0.8773], ["O", 0.6525, 0.3677, 0.9551], ["Zr", 0.7933, 0.5354, 0.929], ["O", 0.2414, 0.839, 0.8476], ["O", 0.7499, 0.9159, 0.8415], ["Zr", 0.0963, 0.2392, 0.7459], ["O", 0.4826, 0.9688, 0.9594], ["O", 0.9179, 0.7422, 0.9036], ["N", 0.6942, 0.1754, 0.7746], ["N", 0.2818, 0.3328, 0.7169], ["Zr", 0.724, 0.3495, 0.7478], ["O", 0.6434, 0.7964, 0.9582], ["Zr", 0.1321, 0.9071, 0.8197], ["O", 0.5262, 0.249, 0.8918], ["O", 0.3334, 0.673, 0.6643], ["Zr", 0.8962, 0.3103, 0.8818], ["O", 0.4965, 0.5141, 0.6637], ["O", 0.4377, 0.5261, 0.7752], ["O", 0.1594, 0.2736, 0.8408], ["Zr", 0.1632, 0.151, 0.8749], ["O", 0.6672, 0.8148, 0.8975], ["La", 0.8212, 0.0152, 0.934], ["O", 0.0998, 0.0489, 0.7269], ["Zr", 0.6888, 0.0292, 0.7484], ["N", 0.3527, 0.3608, 0.89], ["Zr", 0.2634, 0.0373, 0.7512], ["Zr", 0.0766, 0.9088, 0.9306], ["Zr", 0.1814, 0.1665, 0.6869], ["O", 0.6213, 0.8437, 0.7723], ["O", 0.6208, 0.4322, 0.7144], ["O", 0.673, 0.6363, 0.8542], ["Zr", 0.2555, 0.4671, 0.876], ["O", 0.3651, 0.6342, 0.9031], ["O", 0.6197, 0.5264, 0.91], ["La", 0.5875, 0.699, 0.8146], ["O", 0.4657, 0.4799, 0.9566], ["O", 0.6267, 0.4149, 0.7764], ["Zr", 0.0968, 0.5859, 0.7554], ["O", 0.7175, 0.4259, 0.8355], ["O", 0.5138, 0.6015, 0.7196], ["N", 0.9999, 0.9859, 0.9585], ["O", 0.5372, 0.0695, 0.8512], ["O", 0.6464, 0.2947, 0.6625], ["Zr", 0.5264, 0.6496, 0.9278], ["Zr", 0.3123, 0.8157, 0.6966], ["O", 0.9014, 0.0661, 0.7641], ["O", 0.4504, 0.3577, 0.8284], ["O", 0.8557, 0.2015, 0.9595], ["O", 0.3471, 0.1773, 0.6651], ["O", 0.1851, 0.8397, 0.9594], ["O", 0.4749, 0.203, 0.7399], ["O", 0.1312, 0.5612, 0.8579], ["Zr", 0.9142, 0.3224, 0.6945], ["O", 0.4889, 0.8887, 0.7283], ["La", 0.9236, 0.1395, 0.816], ["O", 0.8, 0.7184, 0.7851], ["Zr", 0.3719, 0.021, 0.8788], ["N", 0.6918, 0.8056, 0.6635], ["O", 0.1492, 0.7898, 0.6658], ["Zr", 0.3352, 0.5078, 0.6879], ["N", 0.9534, 0.7309, 0.843], ["Zr", 0.8318, 0.9947, 0.6804], ["O", 0.2748, 0.0842, 0.8476], ["O", 0.9963, 0.488, 0.6656], ["Zr", 0.5141, 0.1678, 0.6917], ["Zr", 0.8541, 0.83, 0.8669], ["O", 0.8954, 0.4849, 0.7737], ["O", 0.071, 0.3049, 0.8921], ["Zr", 0.6803, 0.649, 0.6897], ["Zr", 0.5706, 0.4267, 0.8648], ["O", 0.1098, 0.3264, 0.7861], ["O", 0.4749, 0.9905, 0.6673], ["N", 0.1306, 0.7374, 0.7263], ["O", 0.8781, 0.2861, 0.8398], ["O", 0.9851, 0.1803, 0.7044], ["O", 0.8248, 0.16, 0.6614], ["O", 0.2848, 0.2312, 0.771], ["O", 0.4683, 0.8077, 0.8352], ["O", 0.1871, 0.3377, 0.6626], ["Zr", 0.3381, 0.8162, 0.9364], ["Zr", 0.9779, 0.6554, 0.6932], ["O", 0.2885, 0.6594, 0.7786], ["O", 0.0891, 0.6899, 0.7995], ["O", 0.7629, 0.1091, 0.8907], ["O", 0.4639, 0.9202, 0.9002], ["Zr", 0.2622, 0.6906, 0.8244], ["Zr", 0.4466, 0.7024, 0.7492], ["O", 0.8888, 0.6685, 0.9611], ["O", 0.1972, 0.8214, 0.9034], ["O", 0.3175, 0.0001, 0.7096]]}, "structure_after_r2scan": {"lattice_angstrom": [[9.567, 5.524, 0.0], [-9.567, 5.524, 0.0], [0.0, 0.0, 45.034]], "sites_fractional": [["Ga", 0.0008, 0.4995, 0.6236], ["Ga", 0.1647, 0.829, 0.6246], ["Ga", 0.0018, 0.9999, 0.6211], ["Ga", 0.1686, 0.3354, 0.6212], ["Ga", 0.3341, 0.6706, 0.6229], ["Ga", 0.3378, 0.1684, 0.6232], ["Ga", 0.5, 0.5012, 0.6227], ["Ga", 0.6665, 0.8279, 0.6237], ["Ga", 0.499, 0.9983, 0.6251], ["Ga", 0.6662, 0.332, 0.6233], ["Ga", 0.8305, 0.662, 0.6216], ["Ga", 0.8305, 0.167, 0.6204], ["N", 0.1656, 0.6655, 0.6087], ["N", 0.3312, 0.9974, 0.6101], ["N", 0.1703, 0.1678, 0.6086], ["N", 0.3345, 0.5035, 0.6084], ["N", 0.5025, 0.8354, 0.6094], ["N", 0.5006, 0.3352, 0.6088], ["N", 0.6662, 0.6634, 0.6076], ["N", 0.8339, 0.9996, 0.6084], ["N", 0.6619, 0.1634, 0.6084], ["N", 0.8338, 0.4963, 0.6086], ["N", 0.9999, 0.8313, 0.6093], ["N", 0.0007, 0.3336, 0.6085], ["Ga", 0.1664, 0.6665, 0.5656], ["Ga", 0.3331, 0.9993, 0.5662], ["Ga", 0.1678, 0.1671, 0.5652], ["Ga", 0.3342, 0.5012, 0.5653], ["Ga", 0.5007, 0.8343, 0.566], ["Ga", 0.5003, 0.334, 0.5656], ["Ga", 0.6664, 0.6663, 0.565], ["Ga", 0.8328, 0.9994, 0.5653], ["Ga", 0.6649, 0.1658, 0.5654], ["Ga", 0.8333, 0.499, 0.5655], ["Ga", 0.0004, 0.8327, 0.5656], ["Ga", 0.0003, 0.334, 0.5652], ["N", 0.0, 0.5, 0.5511], ["N", 0.1667, 0.8333, 0.5511], ["N", 0.0, 0.0, 0.5511], ["N", 0.1667, 0.3333, 0.5511], ["N", 0.3333, 0.6667, 0.5511], ["N", 0.3333, 0.1667, 0.5511], ["N", 0.5, 0.5, 0.5511], ["N", 0.6667, 0.8333, 0.5511], ["N", 0.5, 0.0, 0.5511], ["N", 0.6667, 0.3333, 0.5511], ["N", 0.8333, 0.6667, 0.5511], ["N", 0.8333, 0.1667, 0.5511], ["Ga", 0.0, 0.5, 0.5077], ["Ga", 0.1667, 0.8333, 0.5077], ["Ga", 0.0, 0.0, 0.5077], ["Ga", 0.1667, 0.3333, 0.5077], ["Ga", 0.3333, 0.6667, 0.5077], ["Ga", 0.3333, 0.1667, 0.5077], ["Ga", 0.5, 0.5, 0.5077], ["Ga", 0.6667, 0.8333, 0.5077], ["Ga", 0.5, 0.0, 0.5077], ["Ga", 0.6667, 0.3333, 0.5077], ["Ga", 0.8333, 0.6667, 0.5077], ["Ga", 0.8333, 0.1667, 0.5077], ["N", 0.1667, 0.6667, 0.4935], ["N", 0.3333, 1.0, 0.4935], ["N", 0.1667, 0.1667, 0.4935], ["N", 0.3333, 0.5, 0.4935], ["N", 0.5, 0.8333, 0.4935], ["N", 0.5, 0.3333, 0.4935], ["N", 0.6667, 0.6667, 0.4935], ["N", 0.8333, 1.0, 0.4935], ["N", 0.6667, 0.1667, 0.4935], ["N", 0.8333, 0.5, 0.4935], ["N", 0.0, 0.8333, 0.4935], ["N", 1.0, 0.3333, 0.4935], ["Ga", 0.1667, 0.6667, 0.45], ["Ga", 0.3333, 1.0, 0.45], ["Ga", 0.1667, 0.1667, 0.45], ["Ga", 0.3333, 0.5, 0.45], ["Ga", 0.5, 0.8333, 0.45], ["Ga", 0.5, 0.3333, 0.45], ["Ga", 0.6667, 0.6667, 0.45], ["Ga", 0.8333, 1.0, 0.45], ["Ga", 0.6667, 0.1667, 0.45], ["Ga", 0.8333, 0.5, 0.45], ["Ga", 0.0, 0.8333, 0.45], ["Ga", 1.0, 0.3333, 0.45], ["N", 0.0, 0.5, 0.4358], ["N", 0.1667, 0.8333, 0.4358], ["N", 0.0, 0.0, 0.4358], ["N", 0.1667, 0.3333, 0.4358], ["N", 0.3333, 0.6667, 0.4358], ["N", 0.3333, 0.1667, 0.4358], ["N", 0.5, 0.5, 0.4358], ["N", 0.6667, 0.8333, 0.4358], ["N", 0.5, 0.0, 0.4358], ["N", 0.6667, 0.3333, 0.4358], ["N", 0.8333, 0.6667, 0.4358], ["N", 0.8333, 0.1667, 0.4358], ["Ga", 0.0, 0.5, 0.3923], ["Ga", 0.1667, 0.8333, 0.3923], ["Ga", 0.0, 0.0, 0.3923], ["Ga", 0.1667, 0.3333, 0.3923], ["Ga", 0.3333, 0.6667, 0.3923], ["Ga", 0.3333, 0.1667, 0.3923], ["Ga", 0.5, 0.5, 0.3923], ["Ga", 0.6667, 0.8333, 0.3923], ["Ga", 0.5, 0.0, 0.3923], ["Ga", 0.6667, 0.3333, 0.3923], ["Ga", 0.8333, 0.6667, 0.3923], ["Ga", 0.8333, 0.1667, 0.3923], ["N", 0.1667, 0.6667, 0.3781], ["N", 0.3333, 1.0, 0.3781], ["N", 0.1667, 0.1667, 0.3781], ["N", 0.3333, 0.5, 0.3781], ["N", 0.5, 0.8333, 0.3781], ["N", 0.5, 0.3333, 0.3781], ["N", 0.6667, 0.6667, 0.3781], ["N", 0.8333, 1.0, 0.3781], ["N", 0.6667, 0.1667, 0.3781], ["N", 0.8333, 0.5, 0.3781], ["N", 0.0, 0.8333, 0.3781], ["N", 1.0, 0.3333, 0.3781], ["H", 0.3333, 1.0, 0.3555], ["H", 0.1667, 0.1667, 0.3555], ["H", 0.3333, 0.5, 0.3555], ["H", 0.5, 0.8333, 0.3555], ["H", 0.6667, 0.6667, 0.3555], ["H", 0.6667, 0.1667, 0.3555], ["H", 0.8333, 0.5, 0.3555], ["H", 0.0, 0.8333, 0.3555], ["H", 1.0, 0.3333, 0.3555], ["Ga", 0.9994, 0.5024, 0.0065], ["Ga", 0.1671, 0.8385, 0.9996], ["Ga", 0.9981, 0.999, 0.9991], ["Ga", 0.1677, 0.3329, 0.0069], ["Ga", 0.3379, 0.6692, 0.9994], ["Ga", 0.3344, 0.1677, 0.9997], ["Ga", 0.499, 0.4974, 0.9976], ["Ga", 0.6637, 0.8292, 0.9993], ["Ga", 0.4994, 0.9998, 0.9995], ["Ga", 0.6628, 0.3358, 0.9958], ["Ga", 0.8409, 0.6703, 0.0006], ["Ga", 0.8322, 0.1717, 0.999], ["N", 0.1689, 0.6691, 0.0135], ["N", 0.3342, 0.0021, 0.0146], ["N", 0.1663, 0.1665, 0.0149], ["N", 0.335, 0.5015, 0.014], ["N", 0.5012, 0.8334, 0.0149], ["N", 0.501, 0.3358, 0.0138], ["N", 0.6677, 0.6633, 0.013], ["N", 0.8295, 0.0006, 0.0135], ["N", 0.6647, 0.1715, 0.0128], ["N", 0.8299, 0.4958, 0.0145], ["N", 0.0029, 0.8361, 0.0156], ["N", 0.0024, 0.3366, 0.0154], ["Ga", 0.1688, 0.6691, 0.0578], ["Ga", 0.334, 0.0006, 0.0573], ["Ga", 0.1667, 0.1645, 0.0582], ["Ga", 0.3358, 0.5019, 0.058], ["Ga", 0.5012, 0.8344, 0.0575], ["Ga", 0.5007, 0.3339, 0.0568], ["Ga", 0.6666, 0.6663, 0.0568], ["Ga", 0.8324, 0.9995, 0.0567], ["Ga", 0.6656, 0.1678, 0.0564], ["Ga", 0.8302, 0.4987, 0.058], ["Ga", 0.0007, 0.8339, 0.0579], ["Ga", 0.9989, 0.3322, 0.0592], ["N", 0.0, 0.5, 0.0719], ["N", 0.1667, 0.8333, 0.0719], ["N", 0.0, 0.0, 0.0719], ["N", 0.1667, 0.3333, 0.0719], ["N", 0.3333, 0.6667, 0.0719], ["N", 0.3333, 0.1667, 0.0719], ["N", 0.5, 0.5, 0.0719], ["N", 0.6667, 0.8333, 0.0719], ["N", 0.5, 0.0, 0.0719], ["N", 0.6667, 0.3333, 0.0719], ["N", 0.8333, 0.6667, 0.0719], ["N", 0.8333, 0.1667, 0.0719], ["Ga", 0.0, 0.5, 0.1153], ["Ga", 0.1667, 0.8333, 0.1153], ["Ga", 0.0, 0.0, 0.1153], ["Ga", 0.1667, 0.3333, 0.1153], ["Ga", 0.3333, 0.6667, 0.1153], ["Ga", 0.3333, 0.1667, 0.1153], ["Ga", 0.5, 0.5, 0.1153], ["Ga", 0.6667, 0.8333, 0.1153], ["Ga", 0.5, 0.0, 0.1153], ["Ga", 0.6667, 0.3333, 0.1153], ["Ga", 0.8333, 0.6667, 0.1153], ["Ga", 0.8333, 0.1667, 0.1153], ["N", 0.1667, 0.6667, 0.1296], ["N", 0.3333, 1.0, 0.1296], ["N", 0.1667, 0.1667, 0.1296], ["N", 0.3333, 0.5, 0.1296], ["N", 0.5, 0.8333, 0.1296], ["N", 0.5, 0.3333, 0.1296], ["N", 0.6667, 0.6667, 0.1296], ["N", 0.8333, 1.0, 0.1296], ["N", 0.6667, 0.1667, 0.1296], ["N", 0.8333, 0.5, 0.1296], ["N", 0.0, 0.8333, 0.1296], ["N", 1.0, 0.3333, 0.1296], ["Ga", 0.1667, 0.6667, 0.173], ["Ga", 0.3333, 1.0, 0.173], ["Ga", 0.1667, 0.1667, 0.173], ["Ga", 0.3333, 0.5, 0.173], ["Ga", 0.5, 0.8333, 0.173], ["Ga", 0.5, 0.3333, 0.173], ["Ga", 0.6667, 0.6667, 0.173], ["Ga", 0.8333, 1.0, 0.173], ["Ga", 0.6667, 0.1667, 0.173], ["Ga", 0.8333, 0.5, 0.173], ["Ga", 0.0, 0.8333, 0.173], ["Ga", 1.0, 0.3333, 0.173], ["N", 0.0, 0.5, 0.1872], ["N", 0.1667, 0.8333, 0.1872], ["N", 0.0, 0.0, 0.1872], ["N", 0.1667, 0.3333, 0.1872], ["N", 0.3333, 0.6667, 0.1872], ["N", 0.3333, 0.1667, 0.1872], ["N", 0.5, 0.5, 0.1872], ["N", 0.6667, 0.8333, 0.1872], ["N", 0.5, 0.0, 0.1872], ["N", 0.6667, 0.3333, 0.1872], ["N", 0.8333, 0.6667, 0.1872], ["N", 0.8333, 0.1667, 0.1872], ["Ga", 0.0, 0.5, 0.2307], ["Ga", 0.1667, 0.8333, 0.2307], ["Ga", 0.0, 0.0, 0.2307], ["Ga", 0.1667, 0.3333, 0.2307], ["Ga", 0.3333, 0.6667, 0.2307], ["Ga", 0.3333, 0.1667, 0.2307], ["Ga", 0.5, 0.5, 0.2307], ["Ga", 0.6667, 0.8333, 0.2307], ["Ga", 0.5, 0.0, 0.2307], ["Ga", 0.6667, 0.3333, 0.2307], ["Ga", 0.8333, 0.6667, 0.2307], ["Ga", 0.8333, 0.1667, 0.2307], ["N", 0.1667, 0.6667, 0.2449], ["N", 0.3333, 1.0, 0.2449], ["N", 0.1667, 0.1667, 0.2449], ["N", 0.3333, 0.5, 0.2449], ["N", 0.5, 0.8333, 0.2449], ["N", 0.5, 0.3333, 0.2449], ["N", 0.6667, 0.6667, 0.2449], ["N", 0.8333, 1.0, 0.2449], ["N", 0.6667, 0.1667, 0.2449], ["N", 0.8333, 0.5, 0.2449], ["N", 0.0, 0.8333, 0.2449], ["N", 1.0, 0.3333, 0.2449], ["H", 0.3333, 1.0, 0.2675], ["H", 0.1667, 0.1667, 0.2675], ["H", 0.3333, 0.5, 0.2675], ["H", 0.5, 0.8333, 0.2675], ["H", 0.6667, 0.6667, 0.2675], ["H", 0.6667, 0.1667, 0.2675], ["H", 0.8333, 0.5, 0.2675], ["H", 0.0, 0.8333, 0.2675], ["H", 1.0, 0.3333, 0.2675], ["O", 0.287, 0.6334, 0.719], ["O", 0.8833, 0.4794, 0.7155], ["Zr", 0.8621, 0.6034, 0.8075], ["O", 1.0, 0.0187, 0.8969], ["Zr", 0.4489, 0.3155, 0.928], ["O", 0.7728, 0.9247, 0.722], ["O", 0.3501, 0.6724, 0.959], ["Zr", 0.3042, 0.3867, 0.8059], ["O", 0.0124, 0.0213, 0.6625], ["O", 0.0815, 0.9513, 0.7775], ["Zr", 0.6156, 0.9532, 0.8691], ["O", 0.0299, 0.016, 0.8403], ["O", 0.3329, 0.0125, 0.79], ["O", 0.8205, 0.6381, 0.6623], ["Zr", 0.4786, 0.4191, 0.7434], ["O", 0.7123, 0.1977, 0.7141], ["O", 0.0467, 0.4011, 0.7334], ["O", 0.8724, 0.7549, 0.7155], ["O", 0.34, 0.1847, 0.96], ["La", 0.5465, 0.2143, 0.8105], ["Zr", 0.9074, 0.8878, 0.7516], ["O", 0.344, 0.561, 0.8319], ["N", 0.9119, 0.5039, 0.8999], ["O", 0.2702, 0.106, 0.9066], ["Zr", 0.0517, 0.6909, 0.8777], ["O", 0.6571, 0.3769, 0.9553], ["Zr", 0.8011, 0.5481, 0.9293], ["O", 0.2536, 0.8604, 0.8474], ["O", 0.7608, 0.9334, 0.8419], ["Zr", 0.0996, 0.2525, 0.7458], ["O", 0.4885, 0.976, 0.9597], ["O", 0.9291, 0.7597, 0.9049], ["N", 0.6972, 0.191, 0.7747], ["N", 0.2855, 0.3448, 0.7168], ["Zr", 0.7265, 0.3618, 0.7477], ["O", 0.6516, 0.8038, 0.9584], ["Zr", 0.1443, 0.9284, 0.8199], ["O", 0.5384, 0.2695, 0.8917], ["O", 0.3318, 0.6783, 0.6638], ["Zr", 0.9053, 0.3257, 0.8819], ["O", 0.4976, 0.5215, 0.6639], ["O", 0.4467, 0.5455, 0.7751], ["O", 0.1721, 0.2962, 0.8409], ["Zr", 0.1741, 0.1715, 0.8744], ["O", 0.6737, 0.8294, 0.8981], ["La", 0.8289, 0.0252, 0.9339], ["O", 0.105, 0.0612, 0.7272], ["Zr", 0.6896, 0.0403, 0.7492], ["N", 0.3642, 0.3836, 0.8909], ["Zr", 0.2756, 0.0585, 0.7517], ["Zr", 0.0935, 0.9318, 0.93], ["Zr", 0.1836, 0.1766, 0.687], ["O", 0.615, 0.8606, 0.7739], ["O", 0.6394, 0.4701, 0.7161], ["O", 0.6862, 0.6576, 0.8549], ["Zr", 0.2642, 0.4858, 0.8756], ["O", 0.373, 0.6538, 0.9033], ["O", 0.6292, 0.5428, 0.9105], ["La", 0.597, 0.716, 0.8147], ["O", 0.4714, 0.4896, 0.9568], ["O", 0.6227, 0.4196, 0.7759], ["Zr", 0.0996, 0.5955, 0.7554], ["O", 0.7302, 0.4482, 0.8355], ["O", 0.5131, 0.6155, 0.719], ["N", 0.0049, 0.9919, 0.9588], ["O", 0.5497, 0.0876, 0.8517], ["O", 0.6456, 0.3027, 0.663], ["Zr", 0.5315, 0.6601, 0.9274], ["Zr", 0.3117, 0.8216, 0.6967], ["O", 0.9082, 0.0795, 0.7648], ["O", 0.4639, 0.3873, 0.8289], ["O", 0.8632, 0.2093, 0.9604], ["O", 0.345, 0.179, 0.665], ["O", 0.192, 0.8494, 0.9591], ["O", 0.481, 0.224, 0.7358], ["O", 0.1421, 0.5827, 0.8585], ["Zr", 0.9145, 0.33, 0.6944], ["O", 0.4926, 0.9008, 0.7274], ["La", 0.9329, 0.1576, 0.8161], ["O", 0.8114, 0.7371, 0.7845], ["Zr", 0.383, 0.0389, 0.8783], ["N", 0.6909, 0.817, 0.6643], ["O", 0.1491, 0.7962, 0.6656], ["Zr", 0.336, 0.5182, 0.6879], ["N", 0.9655, 0.7531, 0.8437], ["Zr", 0.8334, 0.002, 0.6814], ["O", 0.2901, 0.1077, 0.8471], ["O", 0.9957, 0.4919, 0.6649], ["Zr", 0.5139, 0.1665, 0.6911], ["Zr", 0.8661, 0.8502, 0.8672], ["O", 0.8987, 0.5016, 0.7735], ["O", 0.0814, 0.3217, 0.8919], ["Zr", 0.6817, 0.6567, 0.6902], ["Zr", 0.5846, 0.4494, 0.8652], ["O", 0.119, 0.3434, 0.7857], ["O", 0.4732, 0.9923, 0.6666], ["N", 0.1293, 0.7428, 0.7259], ["O", 0.8905, 0.3066, 0.8399], ["O", 0.9903, 0.1916, 0.7043], ["O", 0.8243, 0.1645, 0.6616], ["O", 0.2967, 0.2495, 0.7713], ["O", 0.4773, 0.8244, 0.8362], ["O", 0.1896, 0.3456, 0.6624], ["Zr", 0.3457, 0.8268, 0.9356], ["Zr", 0.9777, 0.6639, 0.693], ["O", 0.2919, 0.6745, 0.7786], ["O", 0.0943, 0.7059, 0.8003], ["O", 0.7748, 0.1242, 0.8909], ["O", 0.4736, 0.9394, 0.9005], ["Zr", 0.2719, 0.7094, 0.8244], ["Zr", 0.4487, 0.7165, 0.7492], ["O", 0.8998, 0.6654, 0.9631], ["O", 0.2079, 0.8412, 0.9033], ["O", 0.3198, 0.0048, 0.7105]]}, "definitions": "The barrier for holes is the channel's valence edge less the insulator's, and that for electrons is the insulator's conduction edge less the channel's. By our own rule, the glass's valence edge passes over one filled level for every 20 anions, which in oxides usually puts it 0.2 to 0.7 eV under the highest, and with nitrogen can put it further. Its conduction edge passes over up to as many empty levels that are spread over fewer than ten atoms.", "run_times": ["r²SCAN and HSE06 on the channel's crystal (4 atoms): 11 s on 16 vCPUs (Intel Xeon).", "melt, quench and vibrations of the glass with PET-MAD, 6 runs (100 atoms): 1,982 to 2,131 s each on 4 vCPUs (AMD EPYC).", "r²SCAN relaxation of the glass in the DFT code, 6 runs (100 atoms): 198 to 574 s each on 16 vCPUs (AMD EPYC, Intel Xeon).", "levels of the glass in the DFT code, once with HSE06 and twice with dielectric-dependent PBE0, 6 runs (100 atoms): 245 to 696 s each on 16 vCPUs (AMD EPYC, Intel Xeon).", "melt and quench of the insulator on the channel with PET-MAD, 10 runs (282 atoms): 666 to 2,297 s each on 16 vCPUs (AMD EPYC, Intel Xeon).", "r²SCAN relaxation of the stack in the DFT code, 10 runs (372 atoms): 451 to 1,053 s each on 16 vCPUs (AMD EPYC, Intel Xeon)."]}